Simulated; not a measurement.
{"formula": "Bi2Ti2O7", "space_group": "Fd-3m", "property": "lattice thermal conductivity", "of": {"temperature_K": 300}, "method": {"name": "harmonic phonons by finite displacements in r²SCAN", "program": "Our DFT code for the forces and phonopy 4.13 for the interpolation, with our own scripts for the force constants and sums", "known_error": "In our tests of r²SCAN, 11 of 136 crystals with a measured structure had an imaginary mode, and in 7 crystals whose lowest mode was at 20i to 73i cm⁻¹, VASP's lay within 9 cm⁻¹ of it."}, "notes": ["The vibrations are calculated without spin–orbit coupling, which can shift them with such heavy atoms.", "The remaining notes are on the crystal's structure and ground state.", "With spin–orbit coupling a gap in r²SCAN is usually too narrow, so it needn't be nearer the real one than the gap without."], "caution": "Some of these results are doubtful; see the notes after them.", "structure": {"origin_choice": 2, "cell": {"a": 10.322}, "sites": [["Bi", "16c", 0, 0, 0], ["Ti", "16d", 0.5, 0.5, 0.5], ["O", "8a", 0.125, 0.125, 0.125], ["O", "48f", 0.4264, 0.125, 0.125]], "relaxed_in": "r²SCAN", "starting_structure": "a calculated one from the Materials Project"}, "values": {"conductivity_W_per_m_K": null}, "ground_state": {"method": "r²SCAN", "program": "our DFT code", "energy_above_hull_meV_per_atom": 56, "magnetic_order": "none"}, "notes_on_the_results": {"notes": ["No conductivity was calculated, since the Boltzmann equation needs every phonon to be real.", "There are imaginary modes at 3 of the 3 wavevectors that were calculated. The lowest calculated mode is 131i cm⁻¹ at Γ. It has 72% of its kinetic energy on O and 28% on Bi. O moves furthest. So the crystal would distort at 0 K, unless zero-point motion prevents it. Heat can make such a structure stable, which harmonic phonons can't show.", "The remaining notes are on the crystal's structure and ground state.", "Another structure of this formula, one from the Materials Project in space group Pna2_1, lies 38 meV per atom below the crystal.", "Without spin–orbit coupling, a wide gap in r²SCAN of an oxide of Bi is typically within about 10% of the measured edge of absorption."]}, "run_times": {"this_property": ["Our DFT code, r²SCAN single point (22 atoms, 4×4×4 k-mesh): 13 s on 4 vCPUs (AMD EPYC).", "Our DFT code, r²SCAN single point, 19 runs: from 14 s (22 atoms, 4×4×4 k-mesh) to 56 s (44 atoms, 32 k-points) on 16 vCPUs (AMD EPYC), summing to 10 min.", "Our DFT code, r²SCAN DFPT permittivity and Born charges with their ground state (22 atoms, 4×4×4 k-mesh, further k-points of its own for the field's response): 45 s on 4 vCPUs (Intel Xeon Platinum 8488C).", "phonopy, phonon spectrum and thermal properties from given force constants (22 atoms): 4 s on 4 vCPUs (AMD EPYC).", "phonopy, phonon density of states from given force constants (22 atoms): 3 s on 4 vCPUs (AMD EPYC).", "Together these used 2.8 vCPU-hours."]}}